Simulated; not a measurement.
{"formula": "PbFePuO5", "space_group": "C2/c", "property": "effective masses", "method": {"name": "r²SCAN+U without spin–orbit coupling or phonons, as the bare bands' conductivity masses, averaged over each edge's carriers at 300 K", "program": "The DFT code and BoltzTraP2 26.3.1"}, "notes": ["A carrier's mass is the harmonic mean over directions.", "The distance to the next band is the least at one k-point, among the states within 0.1 eV of the edge.", "The moments are held in their order, which a real crystal may have lost at 300 K. Another order, even of nearly the same energy, can halve or double a heavy mass.", "Values are capped at 50 mₑ. A heavier mass is only rough, and the interpolation's noise can make it far too light.", "These masses can depend strongly on the U, and with the same U two codes differed by a quarter in one of our tests. Real carriers in such a crystal may hop as small polarons, which are left out.", "In reality an actinide's 5f bands are much changed by spin–orbit coupling and by correlation, which are left out, so the figures for any edge that is made of them are only a rough guide.", "The remaining notes are on the crystal's structure and ground state.", "A partly filled 5f shell has several states in r²SCAN, and a calculation can end in one that is up to 0.1 eV per atom above the lowest, with another gap and another ranking of the magnetic orders.", "r²SCAN puts the filled 5f levels of plutonium too high and the empty ones too low, so the real gap may be much wider than r²SCAN's, as it was by 1.5 to 2 eV in our tests of three dioxides.", "r²SCAN+U can choose the wrong magnetic order, or give one to a crystal that really has none."], "caution": "Some of these results are doubtful; see the notes after them.", "values": {"electron_mass_mₑ": "over 50", "electron_masses_by_direction_mₑ": {"along c": 23, "normal to the bc plane": "over 50", "along b": "over 50"}, "electron_density_of_states_mass_mₑ": 23, "effective_density_of_conduction_states_at_300_K_per_cm3": 2.7e+21, "distance_to_the_next_conduction_band_of_its_spin_eV": 0.0, "hole_mass_mₑ": 7.6, "hole_masses_by_direction_mₑ": {"at 2° from the normal to the bc plane": 4.7, "at 2° from c": 6.3, "along b": 48}, "hole_density_of_states_mass_mₑ": 10, "effective_density_of_valence_states_at_300_K_per_cm3": 8.2e+20, "distance_to_the_next_valence_band_of_its_spin_eV": 0.0}, "structure": {"cell": {"a": 7.14, "b": 9.701, "c": 7.85, "beta": 114.03}, "sites": [["Pb", "4e", 0, 0.3292, 0.25], ["Fe", "4e", 0, 0.6846, 0.25], ["Pu", "4a", 0, 0, 0], ["O", "4e", 0, 0.0811, 0.25], ["O", "8f", 0.1064, 0.2044, 0.6129], ["O", "8f", 0.1919, 0.4381, 0.9141]], "relaxed_in": "r²SCAN+U (U = 2.5 eV on Fe)", "starting_structure": "a calculated one from the Alexandria database"}, "ground_state": {"method": "r²SCAN+U", "program": "dft", "energy_above_hull_meV_per_atom": 98, "magnetic_order": "antiferromagnetic"}, "notes_on_the_results": {"notes": ["Electrons: 22.8 mₑ along c, 550 normal to the bc plane and 2900 along b, with a harmonic mean of 65. Their density-of-states mass, with all bands and valleys, is 22.5 mₑ. At the edge's own wavevector, the next band of its spin lies 0.07 eV higher. Among the states within 0.1 eV of the edge, that vertical distance falls to zero.", "The gap of these bands, 1.16 eV, is well under HSE06's, 2.63, so their edges may be other states than the real ones, or have other shapes.", "The magnetic cell is twice as large as the crystal's primitive cell. That folds the bands, so the next band can be the same one, brought from another wavevector.", "A check of the slopes at some points suggests that the interpolation makes the electrons about 8% too light.", "The remaining notes are on the crystal's structure and ground state.", "The ground state's moments on plutonium are the spins alone, without the orbital moments that spin–orbit coupling brings. The real moments on plutonium, and their order, may be quite different, or they may vanish."], "on_the_method": {"known_error": "We have no test on magnets or on bands as narrow as its electrons' and holes', whose masses depend strongly on the functional and the U, and whose real carriers often hop as small polarons."}}, "run_times": {"this_property": ["r²SCAN+U single point with band energies, 7 runs (32 atoms, 80 k-points, spin-polarised): from 10 min (bands at 64 k-points) to 19 min (bands at 160 k-points) on 16 vCPUs (Intel Xeon), summing to 99 min.", "BoltzTraP2, band interpolation and Boltzmann transport (32 atoms, 18 bands, 314 irreducible k-points): 5 s on 4 vCPUs (AMD EPYC).", "Together these used 27 vCPU-hours."]}}